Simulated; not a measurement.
{"title": "Hydrogen transfer between ligands, on α-cristobalite SiO₂(101) with 4.9 single silanols per nm²: first Hf(NEt₂)₄ binds at O–H and loses NEt₂ as HNEt₂; and in this step one grafted NEt₂ takes a hydrogen from another and leaves as HNEt₂", "sort": "hydrogen transfer between ligands", "process": "Steps of this sort occur in a precursor's thermal decomposition, as in chemical vapour deposition. These molecules and this surface are one of many combinations that were calculated for comparison, and need not be a working process.", "equation": "O–Hf(NEt₂)₃* → O–Hf(NEt₂)(NEtCHMe)* + HNEt₂", "notation": "A star marks what is bound to the surface. The atoms before a grafted atom count the surface's hydrogens that its ligands have taken, and it may be bonded to more. NEt₂ is diethylamido.", "surface": "α-cristobalite SiO₂(101) with 4.9 single silanols per nm², carrying the product of O–H* + Hf(NEt₂)₄ → O–Hf(NEt₂)₃* + HNEt₂. Its Hf atom is bonded to one O and one OH of the face's own", "molecules": ["Hf(NEt₂)₄, tetrakis(diethylamido)hafnium", "HNEt₂, diethylamine"], "series": [{"series": "on α-cristobalite SiO₂(101) with 4.9 single silanols per nm²: first M(NEt₂)₄ binds at O–H and loses NEt₂ as HNEt₂; and in this step one grafted NEt₂ takes a hydrogen from another and leaves as HNEt₂", "what_changes": "the central atom M", "here": "Hf"}, {"series": "on α-cristobalite SiO₂(101) with 4.9 single silanols per nm²: first HfL₄ binds at O–H and loses L as HL; and in this step one grafted L takes a hydrogen from another and leaves as HL", "what_changes": "the ligand L", "here": "NEt₂"}], "method": {"slab": "The slab was cut from the bulk crystal, with two sheets of tetrahedra. Its lowest layers are held at the bulk's places, and their cut bonds are capped with H. Its top was annealed with the learned potential PET-MAD-S 1.6, and r²SCAN+rVV10 then chose among several forms. The cell has r²SCAN+rVV10's own lattice constants. For this record DFT relaxed all but the 40 held atoms of the slab's 157 (HfSi₃₂C₁₂H₄₅N₃O₆₄), in a periodic cell of 12.86 by 12.86 Å at 99° (1.63 nm²) that is 27.5 Å high.", "dft": "Plane-wave PAW DFT in our DFT code, with a cutoff of 540 eV (around which the plane waves fade out), the Γ point alone, Gaussian smearing of 0.01 eV and a dipole correction. Each gas is one molecule in a box, at the same cutoff. Structures were converged on r²SCAN+rVV10's own forces, to 0.03 eV/Å unless a doubt says otherwise, by our optimiser, in which a learned potential only chooses the next point. Each energy is then a single point with a search for lower electronic states, magnetic ones included. The values in HSE06-D3(BJ), rev-vdW-DF2, RPBE and ωB97M-V are such single points on r²SCAN+rVV10's structures, and not those methods' own minima or saddles. RPBE has no dispersion term, so can put a state that dispersion binds, as it does a large adsorbed molecule, far too high.", "search": "Paths were searched with the potential PET-MAD (PET-MAD-S 1.6, learned from r²SCAN without spin), with D3(BJ) added. From 6 choices of reacting atoms it relaxed 224 poses with the bonds half made, tried to climb from 32 of them to saddles, and drove the bonds from 20 other starts, and found 52 paths, repeats included. A second learned potential made 174 further searches for saddles. 7 of the lowest paths were then tried in DFT. The record gives one that runs downhill from the gas if there is one, and otherwise the lowest, preferring those without side reactions. Each saddle has a negative curvature in DFT, and was followed down on both sides. A lower path, or another reaction altogether, may exist.", "zero_point_terms": "They are harmonic, from the vibrations of 22 atoms at and around the reacting bonds, with all the others held. Each is for r²SCAN+rVV10's own states, and needn't suit a method whose value is between others. None is given for a value whose free molecule isn't wholly among those atoms.", "warnings": "The optimiser's points go through the program's interface for dynamics, which can warn of a trajectory's energy whenever the search jumps to an unrelated structure. A real change of electronic state at a given structure shows against its single point, and is then listed as a doubt."}, "known_errors": ["This sort of step hasn't been checked against measurements. Where 17 of our saddles' energies from the gas were set against experiments, mostly for small molecules on silicon and metals, r²SCAN+rVV10 was off by 0.38 eV on average (70% of their mean size), and too low in 16. On the same structures the error was 0.30 eV (55%) in rev-vdW-DF2, 0.28 eV (51%) in RPBE.", "In 97 random steps of this kind, searched with one potential, a second search with twice the tries found a path more than 0.1 eV lower, or one with no barrier, in 16, where barriers averaged 0.9 eV. Three slower ones hadn't ended, and neither search can find a mechanism that wasn't among its routes.", "On our structures, mostly of non-metals, VASP's single points repeated 133 of r²SCAN+rVV10's barriers to 0.008 eV on average (1% of their mean size), and 159 reaction energies to 0.012 eV (1%). A finer k-mesh moved such values by under 0.01 eV on average (under 1%), and by 0.17 eV at most.", "Energies are electronic ones, extrapolated to no smearing, with no zero-point, thermal or entropy terms and no spin–orbit coupling. They hold for this slab and coverage, and the slab's size wasn't varied for this case."], "reacting_bonds": {"site_and_mechanism": "from a CH₂ bonded to one C and one N", "bonds_to_form": ["H123–N130", "Hf112–C116"], "bonds_to_break": ["C116–H123"], "bonds_free_to_break_or_stay": ["Hf112–N130"]}, "outcome": "One saddle was found on the path. The path's largest rise is from the surface before the step to the products apart.", "values": [{"quantity": "barrier", "definition": "The energy of the saddle less that of the surface before the step.", "eV": {"r²SCAN+rVV10": 1.52, "HSE06-D3(BJ)": 1.51, "rev-vdW-DF2": 1.47, "RPBE": 1.51, "ωB97M-V": 1.7}, "agreement": "The slab's 4 methods with dispersion span 0.23 eV, or 15% of r²SCAN+rVV10's value.", "zero_point_term_to_add_eV": {"r²SCAN+rVV10": -0.15}}, {"quantity": "reverse barrier, with further reactions", "definition": "The energy of the saddle less that of the path's end. It isn't that of the equation as written, since other bonds have changed too (in the path's end, H109–N115 formed).", "eV": {"r²SCAN+rVV10": 0.72, "HSE06-D3(BJ)": 0.76, "rev-vdW-DF2": 0.72, "RPBE": 0.64, "ωB97M-V": 0.96}, "agreement": "The slab's 4 methods with dispersion span 0.24 eV, or 33% of r²SCAN+rVV10's value.", "zero_point_term_to_add_eV": {"r²SCAN+rVV10": -0.23}}, {"quantity": "largest rise, with further reactions", "definition": "Each method's own largest rise from one state to a later one, between the reactants and the products, among the states that it calculated. In r²SCAN+rVV10 it's from the surface before the step to the products apart. It isn't that of the equation as written, since other bonds have changed too (in the surface after the step, H109–N115 formed).", "eV": {"r²SCAN+rVV10": 1.93, "HSE06-D3(BJ)": 1.84, "rev-vdW-DF2": 1.77, "RPBE": 1.51, "ωB97M-V": 1.98}, "agreement": "The slab's 4 methods with dispersion span 0.21 eV, or 11% of r²SCAN+rVV10's value."}, {"quantity": "reaction energy, with further reactions", "definition": "The energy of the products apart less that of the surface before the step. It's negative where the step releases energy. The surface after was relaxed from this path's end, and may not be in its lowest form. It isn't that of the equation as written, since other bonds have changed too (in the surface after the step, H109–N115 formed).", "eV": {"r²SCAN+rVV10": 1.93, "HSE06-D3(BJ)": 1.84, "rev-vdW-DF2": 1.77, "RPBE": 0.69, "ωB97M-V": 1.98}, "agreement": "The slab's 4 methods with dispersion agree on the sign, and span 0.21 eV, or 11% of r²SCAN+rVV10's value. RPBE, without dispersion, has the same sign as r²SCAN+rVV10."}, {"quantity": "reaction energy to the lowest product found", "definition": "The same equation's energy, to the lowest product of a separate search over sites and conformers, which a learned potential proposed and DFT relaxed. No path to that product was calculated. This case's series take this value. Its route or site, before it relaxed: from a CH₂ bonded to one C and one N. In it Hf112 is bonded to N145, O98, N115, C146 and O104; C146 is bonded to H153, N145, C147 and Hf112.", "eV": {"r²SCAN+rVV10": 2.4, "HSE06-D3(BJ)": 2.25, "rev-vdW-DF2": 2.22, "RPBE": 0.91, "ωB97M-V": 2.47}, "agreement": "The slab's 4 methods with dispersion agree on the sign, and span 0.25 eV, or 10% of r²SCAN+rVV10's value. RPBE, without dispersion, has the same sign as r²SCAN+rVV10."}, {"quantity": "reaction energy before anything leaves, with further reactions", "definition": "The energy of the path's end less that of the surface before the step. It isn't that of the equation as written, since other bonds have changed too (in the path's end, H109–N115 formed).", "eV": {"r²SCAN+rVV10": 0.8, "HSE06-D3(BJ)": 0.76, "rev-vdW-DF2": 0.75, "RPBE": 0.87, "ωB97M-V": 0.74}, "agreement": "The slab's 4 methods with dispersion agree on the sign, and span 0.06 eV, or 8% of r²SCAN+rVV10's value. RPBE, without dispersion, has the same sign as r²SCAN+rVV10.", "zero_point_term_to_add_eV": {"r²SCAN+rVV10": 0.08}}, {"quantity": "desorption energy of what leaves, with further reactions", "definition": "The energy of the products apart less that of the path's end. It includes the surface's relaxation afterwards, and no barrier to it was searched for. It isn't that of the equation as written, since other bonds have changed too (in the surface after the step, H109–N115 formed; in the path's end, H109–N115 formed).", "eV": {"r²SCAN+rVV10": 1.13, "HSE06-D3(BJ)": 1.08, "rev-vdW-DF2": 1.02, "RPBE": -0.18, "ωB97M-V": 1.24}, "agreement": "The slab's 4 methods with dispersion agree on the sign, and span 0.22 eV, or 19% of r²SCAN+rVV10's value. RPBE, without dispersion, has the opposite sign to r²SCAN+rVV10."}], "rate_constants": {"about": "log₁₀ of rates in s⁻¹ over one saddle at one site, by harmonic transition-state theory. Each takes its method's energies, and r²SCAN+rVV10's quantum vibrations of the atoms that the zero-point terms cover, with those under 50 cm⁻¹ raised to that. The spread is that of the methods with dispersion. It isn't the whole error, since tunnelling, other paths, anharmonic motion and the other atoms' entropy are left out. None is given where a barrier is too low for the theory, or from a molecule that the method binds by under 3kT. They haven't been checked against measurements, and aren't rates of growth or etching.", "tables": [{"of": "From the surface before the step over the saddle. The products lie above this saddle, so the whole step can be far slower.", "rates": [{"celsius": 100, "log10_per_second": {"r²SCAN+rVV10": -5.8, "HSE06-D3(BJ)": -5.7, "rev-vdW-DF2": -5.1, "RPBE": -5.7, "ωB97M-V": -8.3}, "spread_in_decades": 3.2}, {"celsius": 200, "log10_per_second": {"r²SCAN+rVV10": -1.8, "HSE06-D3(BJ)": -1.8, "rev-vdW-DF2": -1.3, "RPBE": -1.7, "ωB97M-V": -3.8}, "spread_in_decades": 2.5}, {"celsius": 300, "log10_per_second": {"r²SCAN+rVV10": 0.8, "HSE06-D3(BJ)": 0.8, "rev-vdW-DF2": 1.2, "RPBE": 0.9, "ωB97M-V": -0.8}, "spread_in_decades": 2.0}, {"celsius": 400, "log10_per_second": {"r²SCAN+rVV10": 2.6, "HSE06-D3(BJ)": 2.6, "rev-vdW-DF2": 3.0, "RPBE": 2.7, "ωB97M-V": 1.2}, "spread_in_decades": 1.8}]}]}, "states": {"about": "All of these are r²SCAN+rVV10's, unless a key names another method. An atom's number is its place in the cell, and a bonded neighbour is any atom within about 1.3 times the sum of the covalent radii, which at a saddle can be a mere contact. Energies count from the surface before the step, with any arriving gas far away. An imaginary wavenumber is from DFT's curvature along a direction that the optimiser's model gave, so its size is a lower limit. A slab's gap and edges are those of the whole thin slab at its k-points, surface states and underside included, so they aren't the material's own. Where a molecule has no bound empty level, its LUMO is a state of its box. The dipole is the whole cell's, and is positive where its positive end is on top.", "in_order": [{"state": "the surface before the step", "is": "a minimum", "energy_eV": 0.0, "lengths_Å": {"H123–N130": 2.7, "Hf112–C116": 3.1, "C116–H123": 1.09, "Hf112–N130": 2.02}, "bonded_neighbours_Å": {"Hf112": "O98 1.99, O104 2.52, N130 2.02, N145 2.05, N115 2.12", "C116": "H123 1.09, H124 1.10, N115 1.48, C117 1.53", "H123": "C116 1.09", "N130": "C131 1.46, C129 1.46, Hf112 2.02"}, "bader_charges_e": {"Hf112": 2.51, "C116": 0.38, "H123": -0.01, "N130": -1.24}, "gap_eV": {"r²SCAN+rVV10": 3.78, "HSE06-D3(BJ)": 4.58}, "band_edges_from_the_vacuum_eV": {"r²SCAN+rVV10": {"highest_filled": -4.93, "lowest_empty": -1.16}, "HSE06-D3(BJ)": {"highest_filled": -5.55, "lowest_empty": -0.97}}, "dipole_e_Å": 0.32}, {"state": "the path's start", "is": "a minimum", "energy_eV": 0.01, "lengths_Å": {"H123–N130": 2.55, "Hf112–C116": 3.09, "C116–H123": 1.09, "Hf112–N130": 2.02}}, {"state": "the saddle", "is": "a saddle", "energy_eV": 1.52, "lengths_Å": {"H123–N130": 1.34, "Hf112–C116": 2.37, "C116–H123": 1.46, "Hf112–N130": 2.24}, "angles_deg": {"C116–H123–N130": 165, "Hf112–N130–H123": 63, "H123–C116–Hf112": 58, "N130–Hf112–C116": 74}, "imaginary_wavenumber_per_cm": 1317, "bonded_neighbours_Å": {"Hf112": "O98 1.99, O104 2.43, H123 2.02, N145 2.05, N115 2.06, N130 2.24, C116 2.37", "C116": "H124 1.10, N115 1.47, C117 1.52, Hf112 2.37", "H123": "N130 1.34, Hf112 2.02", "N130": "H123 1.34, C131 1.46, C129 1.46, Hf112 2.24"}, "bader_charges_e": {"Hf112": 2.5, "C116": 0.0, "H123": 0.3, "N130": -1.23}, "gap_eV": {"r²SCAN+rVV10": 3.1, "HSE06-D3(BJ)": 3.88}, "dipole_e_Å": 0.32}, {"state": "the path's end", "is": "a minimum", "energy_eV": 0.8, "lengths_Å": {"H123–N130": 1.02, "Hf112–C116": 2.24, "C116–H123": 2.33, "Hf112–N130": 2.41}, "bonded_neighbours_Å": {"Hf112": "O98 1.97, O104 2.39, N145 2.04, N115 2.18, N130 2.41, C116 2.24, C146 2.85", "C116": "H124 1.10, N115 1.49, C117 1.52, Hf112 2.24", "H123": "N130 1.02", "N130": "H123 1.02, C131 1.48, C129 1.49, Hf112 2.41"}, "bader_charges_e": {"Hf112": 2.44, "C116": -0.09, "H123": 0.38, "N130": -1.1}, "gap_eV": {"r²SCAN+rVV10": 3.93, "HSE06-D3(BJ)": 4.56}, "dipole_e_Å": 0.86, "other_bonds_since_the_reactants": "H109–N115 formed, and O105–H109 parted"}, {"state": "the surface after the step", "is": "a minimum", "lengths_Å": {"Hf112–C116": 2.19}, "bonded_neighbours_Å": {"Hf112": "O98 1.94, O104 2.26, N145 2.01, N115 2.16, C116 2.19", "C116": "H124 1.09, N115 1.50, C117 1.51, Hf112 2.19"}, "bader_charges_e": {"Hf112": 2.41, "C116": -0.12}, "gap_eV": {"r²SCAN+rVV10": 3.92, "HSE06-D3(BJ)": 4.74}, "band_edges_from_the_vacuum_eV": {"r²SCAN+rVV10": {"highest_filled": -5.15, "lowest_empty": -1.23}, "HSE06-D3(BJ)": {"highest_filled": -5.75, "lowest_empty": -1.01}}, "dipole_e_Å": 0.49, "other_bonds_since_the_reactants": "H109–N115 formed, and O105–H109 parted"}, {"state": "the leaving gas", "is": "a molecule of C₄H₁₁N", "lengths_Å": {"H123–N130": 1.02}, "bonded_neighbours_Å": {"H123": "N130 1.02", "N130": "H123 1.02, C131 1.45, C129 1.45"}, "bader_charges_e": {"H123": 0.33, "N130": -1.04}, "homo_lumo_gap_eV": {"r²SCAN+rVV10": 5.15, "HSE06-D3(BJ)": 5.58}}]}, "structures": {"about": "Positions in Å of the reacting groups and the atoms that hold them, with the vacuum along +z. The slab is periodic in its plane, so two bonded atoms may be printed a cell apart. The minima and saddles are r²SCAN+rVV10's.", "the path's start": "O98 1.56 11.27 13.81; O104 4.59 11.70 14.19; Hf112 2.44 11.67 15.54; N115 2.75 13.76 15.90; C116 2.17 14.30 17.15; C117 2.95 13.92 18.40; H123 1.15 13.92 17.23; H124 2.09 15.39 17.07; C128 -1.47 11.03 15.73; C129 -0.41 12.05 16.14; N130 0.81 11.45 16.70; C131 0.61 10.69 17.92; C132 -0.01 11.48 19.07; H133 -1.05 10.31 15.03; H134 -1.86 10.49 16.59; H135 -2.31 11.53 15.24; H136 -0.84 12.77 16.84; H137 -0.13 12.63 15.26; H138 1.60 10.32 18.23; H139 0.00 9.80 17.73; H140 -1.04 11.78 18.84; H141 -0.04 10.86 19.97; H142 0.57 12.38 19.28; N145 3.64 10.29 16.45; C146 4.75 10.80 17.25", "the saddle": "O98 1.55 11.26 13.86; O104 4.56 11.64 14.14; Hf112 2.56 11.66 15.52; N115 2.98 13.67 15.66; C116 2.20 13.54 16.90; C117 2.97 13.55 18.22; H123 1.29 12.41 16.90; H124 1.37 14.26 16.94; C128 -1.23 9.96 15.75; C129 -0.61 11.31 16.12; N130 0.72 11.21 16.71; C131 0.79 10.53 18.00; C132 -0.17 11.07 19.06; H133 -0.63 9.46 14.98; H134 -1.29 9.30 16.62; H135 -2.23 10.10 15.35; H136 -1.30 11.84 16.79; H137 -0.53 11.93 15.22; H138 1.82 10.65 18.36; H139 0.63 9.45 17.89; H140 -1.21 10.86 18.81; H141 0.03 10.60 20.02; H142 -0.06 12.15 19.18; N145 3.78 10.29 16.44; C146 5.01 10.74 17.07", "the path's end": "O98 1.51 11.25 13.86; O104 4.56 11.62 14.12; Hf112 2.59 11.63 15.46; N115 3.03 13.77 15.55; C116 2.23 13.43 16.76; C117 2.86 13.67 18.12; H123 0.34 12.07 16.72; H124 1.27 13.96 16.68; C128 -0.77 9.21 15.36; C129 -0.73 10.67 15.75; N130 0.48 11.08 16.51; C131 0.64 10.42 17.82; C132 -0.56 10.57 18.75; H133 0.04 8.94 14.69; H134 -0.75 8.55 16.23; H135 -1.71 9.01 14.83; H136 -1.62 10.92 16.33; H137 -0.75 11.29 14.85; H138 1.53 10.86 18.28; H139 0.87 9.37 17.66; H140 -1.43 10.03 18.38; H141 -0.31 10.16 19.73; H142 -0.83 11.62 18.88; N145 3.67 10.22 16.44; C146 4.78 10.89 17.12"}, "notes_on_the_results": {"doubts": ["By the path's end, H109–N115 formed, and O105–H109 parted too. The equation doesn't show that, and the energies include it."]}, "run_times": ["search for the lowest product with the learned potential PET-MAD and D3(BJ), 2 runs (157 to 173 atoms): 1,124 to 1,316 s each on 16 vCPUs (AMD EPYC).", "first guesses at the step's saddles with the learned potential PET-MAD and D3(BJ), 2 runs (157 to 173 atoms): 710 to 761 s each on 16 vCPUs (Intel Xeon).", "relaxations with a learned potential, and not DFT, 2 runs (141 to 157 atoms): 23 to 65 s each on one shared H100.", "checks of the proposed structures with the learned potential PET-MAD and D3(BJ), 3 runs (157 to 173 atoms): 97 to 262 s each on 8 vCPUs (AMD EPYC).", "r²SCAN+rVV10 relaxation in our DFT code, with the learned potential PET-MAD choosing the steps, 11 runs (112 to 157 atoms): 40 to 287 s each on 16 vCPUs (AMD EPYC, AMD EPYC 9755, Intel Xeon).", "r²SCAN+rVV10 single point in our DFT code, with a search for lower electronic states, 14 runs (112 to 157 atoms): 43 to 203 s each on 16 vCPUs (AMD EPYC, Intel Xeon).", "r²SCAN+rVV10 relaxation of a molecule in our DFT code, with the learned potential PET-MAD choosing the steps (61 atoms): 201 s on 16 vCPUs (AMD EPYC).", "r²SCAN+rVV10 single point of a molecule in our DFT code, with a search for lower electronic states (61 atoms): 147 s on 16 vCPUs (AMD EPYC).", "search for the step's paths with the learned potential PET-MAD and D3(BJ) (157 atoms): 2,492 s on 16 vCPUs (Intel Xeon).", "searches for saddles and their ends with a learned potential, and not DFT, 3 runs (157 atoms): 12 to 62 s each on one shared H100.", "turning groups about their bonds, with no energies: 3 s on 4 vCPUs (Intel Xeon).", "r²SCAN+rVV10 search for saddles and their ends in our DFT code, with the learned potential PET-MAD choosing the steps (157 atoms): 1,145 s on 16 vCPUs (AMD EPYC).", "r²SCAN+rVV10 relaxation of a molecule in our DFT code, with the learned potential PET-MAD choosing the steps, 2 runs (16 atoms): 21 to 78 s each on 8 vCPUs (AMD EPYC, Intel Xeon).", "r²SCAN+rVV10 single point of a molecule in our DFT code, with a search for lower electronic states, 2 runs (16 atoms): 25 to 103 s each on 8 vCPUs (AMD EPYC, Intel Xeon).", "rev-vdW-DF2 single point in our DFT code, with a search for lower electronic states, 2 runs (141 to 157 atoms): 113 to 160 s each on 16 vCPUs (AMD EPYC 9755).", "RPBE single point in our DFT code, with a search for lower electronic states, 2 runs (141 to 157 atoms): 36 to 72 s each on 16 vCPUs (AMD EPYC, Intel Xeon).", "HSE06-D3(BJ) single point in our DFT code, with a search for lower electronic states, 2 runs (141 to 157 atoms): 267 to 1,046 s each on 16 vCPUs (AMD EPYC, Intel Xeon).", "a run of our DFT code that needed more memory (141 atoms): 449 s on 16 vCPUs (AMD EPYC).", "ωB97M-V single point in our DFT code, with a search for lower electronic states (141 atoms): 1,463 s on 32 vCPUs (Intel Xeon).", "rev-vdW-DF2 single point of a molecule in our DFT code, with a search for lower electronic states (16 atoms): 20 s on 8 vCPUs (AMD EPYC).", "RPBE single point of a molecule in our DFT code, with a search for lower electronic states (16 atoms): 10 s on 8 vCPUs (AMD EPYC).", "HSE06-D3(BJ) single point of a molecule in our DFT code, with a search for lower electronic states (16 atoms): 26 s on 8 vCPUs (AMD EPYC).", "ωB97M-V single point of a molecule in our DFT code, with a search for lower electronic states (16 atoms): 148 s on 8 vCPUs (Intel Xeon).", "ωB97M-V single point in our DFT code, with a search for lower electronic states (157 atoms): 661 s on 16 vCPUs (AMD EPYC).", "rev-vdW-DF2 single points on 3 structures in our DFT code, with a search for lower electronic states (157 atoms): 147 s on 16 vCPUs (AMD EPYC).", "RPBE single points on 3 structures in our DFT code, with a search for lower electronic states (157 atoms): 111 s on 16 vCPUs (AMD EPYC).", "HSE06-D3(BJ) single points on 3 structures in our DFT code, with a search for lower electronic states (157 atoms): 766 s on 16 vCPUs (Intel Xeon).", "ωB97M-V single points on 3 structures in our DFT code, with a search for lower electronic states (157 atoms): 6,651 s on 16 vCPUs (Intel Xeon).", "r²SCAN+rVV10 force constants by finite differences in our DFT code, 4 runs (141 to 157 atoms): 695 to 2,532 s each on 16 vCPUs (AMD EPYC, Intel Xeon).", "r²SCAN+rVV10 force constants by finite differences in our DFT code (16 atoms): 176 s on 8 vCPUs (AMD EPYC)."]}